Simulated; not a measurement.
{"formula": "KAc2(IO6)(O2)", "space_group": "P2/m", "property": "band gap", "method": {"name": "HSE06, without phonons or spin–orbit coupling, but for the values that name the coupling", "program": "dft", "known_error": "In our tests on 150 semiconductors to which it gave 1 to 4 eV, HSE06 missed the measured gap by 0.3 eV on average, and was up to about 1 eV too narrow in ionic ones."}, "notes": ["The change that spin–orbit coupling makes to the gap is from HSE06 made self-consistent with it.", "Coordinates of k are in the reciprocal axes of the conventional cell."], "values": {"band_gap_eV": 3.76, "gap_type": "indirect", "valence_top_at": "zone-boundary point k = (0.5, 0.5, −0.5)", "conduction_bottom_at": "Γ", "least_direct_gap_eV": 3.96, "least_direct_gap_at": "Γ", "band_gap_with_spin_orbit_eV": 3.74, "least_direct_gap_with_spin_orbit_eV": 3.96}, "structure": {"cell": {"a": 4.523, "b": 5.438, "c": 7.564, "beta": 105.12}, "sites": [["K", "1a", 0, 0, 0], ["Ac", "2n", 0.3819, 0.5, 0.7149], ["I", "1c", 0, 0, 0.5], ["O", "2m", 0.3181, 0, 0.7176], ["O", "2n", 0.162, 0.5, 0.998], ["O", "4o", 0.1803, 0.2575, 0.3967]], "relaxed_in": "r²SCAN", "starting_structure": "a calculated one from the Alexandria database"}, "ground_state": {"method": "r²SCAN", "program": "dft", "energy_above_hull_meV_per_atom": 34, "band_gap_eV": 2.62, "band_gap_with_spin_orbit_eV": 2.61, "magnetic_order": "none"}, "run_times": {"this_property": ["HSE06 single point with band energies, 2 runs (12 atoms): 17 s (24 k-points, bands at 1 k-point) and 19 s (60 k-points, bands at 8 k-points) on 16 vCPUs.", "HSE06+SOC single point with band energies (12 atoms, 24 k-points, bands at 1 k-point): 6.8 min on 32 vCPUs (Intel Xeon).", "Together these used 3.8 vCPU-hours."]}}